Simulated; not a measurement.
{"formula": "NiSnTeO6", "space_group": "P-31c", "property": "phonon spectrum", "method": {"name": "harmonic phonons by finite displacements in r²SCAN+U", "program": "The DFT code for the forces and phonopy 4.13 for the interpolation, with our own scripts for the force constants and sums", "known_error": "In our tests of r²SCAN on magnetic insulators, mostly with a U, the highest optical frequency at Γ, without any longitudinal shift, was typically 1% from the measured one and at worst 35% (17 crystals), and the entropy, which lacks the spins' part, up to 22% too low (4)."}, "notes": ["The force constants are from frozen waves at 4 distinct wavevectors, on a superlattice that is at least 10 Å across.", "The LO–TO splitting is from Born charges and ε∞ found by perturbation theory with PBEsol+U, on the crystal as relaxed in PBEsol+U, with a U of 6.2 eV on Ni, so the longitudinal modes and the highest frequency are less sure than the rest.", "The sums over the modes are given whether or not the crystal survives to each temperature, and leave out anharmonicity, thermal expansion and the spins' part.", "An instability between the calculated wavevectors could be missed, as could a weak one to a uniform strain.", "The Debye temperature is that of a Debye spectrum with the same mean frequency, and can lie far from the usual one, which rests on the sound waves.", "The dispersion's lines are in the reciprocal axes of the conventional cell, and run from Γ up to the wave that doubles the primitive cell. A point with * is interpolated, which is least sure for the lowest branches, and can make a real mode imaginary. At ζ = 0 the longitudinal modes have their shift for that direction.", "The values leave out spin–orbit coupling.", "The remaining notes are on the crystal's structure and ground state.", "In our tests on oxides of divalent Mn or Ni, the gap in r²SCAN with a U was mostly too narrow, by up to 1.8 eV.", "r²SCAN+U can choose the wrong magnetic order, or give one to a crystal that really has none."], "values": {"has_imaginary_modes": false, "highest_frequency_cm-1": 763, "optical_frequencies_at_gamma_cm-1": [142, 142, 163, 163, 163, 176, 184, 184, 224, 224, 224, 232, 232, 271, 271, 311, 311, 334, 334, 337, 337, 338, 355, 355, 372, 397, 437, 447, 447, 452, 452, 468, 480, 498, 498, 516, 520, 520, 542, 584, 584, 634, 640, 640, 657, 657, 700, 700, 744, 748, 762], "frequencies_at_zone_boundary_cm-1": {"A": [80, 80, 80, 80, 113, 113, 172, 172, 209, 209, 209, 209, 243, 243, 248, 248, 248, 248, 318, 318, 318, 318, 348, 348, 352, 352, 352, 352, 423, 423, 450, 450, 450, 450, 489, 489, 509, 509, 509, 509, 534, 534, 604, 604, 604, 604, 686, 686, 686, 686, 746, 746, 761, 761], "M": [97, 120, 138, 139, 139, 154, 163, 168, 172, 176, 185, 195, 220, 231, 242, 249, 260, 268, 293, 301, 303, 308, 336, 344, 347, 361, 372, 398, 412, 415, 437, 458, 464, 466, 476, 482, 484, 487, 495, 508, 585, 593, 612, 612, 630, 632, 634, 654, 679, 683, 724, 743, 750, 758], "L": [120, 120, 132, 132, 141, 141, 162, 162, 176, 176, 198, 198, 213, 213, 238, 238, 273, 273, 298, 298, 323, 323, 329, 329, 350, 350, 386, 386, 412, 412, 450, 450, 463, 463, 475, 475, 488, 488, 505, 505, 584, 584, 603, 603, 636, 636, 664, 664, 667, 667, 734, 734, 755, 755]}, "dispersion_cm-1": {"(ζ, 0, 0)": {"ζ = 0": [0, 0, 0, 142, 142, 163, 163, 166, 176, 184, 184, 224, 224, 227, 232, 237, 271, 271, 311, 319, 334, 334, 337, 338, 353, 355, 355, 372, 397, 437, 447, 452, 452, 462, 468, 480, 498, 516, 520, 520, 542, 572, 584, 584, 634, 640, 657, 657, 657, 700, 744, 748, 754, 762], "ζ = 1/4*": [75, 80, 123, 126, 137, 143, 161, 171, 176, 182, 200, 203, 212, 227, 236, 241, 268, 269, 305, 310, 322, 323, 336, 343, 353, 360, 369, 374, 403, 427, 444, 461, 465, 468, 469, 476, 490, 498, 501, 514, 571, 583, 596, 597, 621, 640, 642, 668, 673, 682, 734, 745, 756, 758], "ζ = 1/2": [97, 120, 138, 139, 139, 154, 163, 168, 172, 176, 185, 195, 220, 231, 242, 249, 260, 268, 293, 301, 303, 308, 336, 344, 347, 361, 372, 398, 412, 415, 437, 458, 464, 466, 476, 482, 484, 487, 495, 508, 585, 593, 612, 612, 630, 632, 634, 654, 679, 683, 724, 743, 750, 758]}, "(ζ, ζ, 0)": {"ζ = 0": [0, 0, 0, 142, 142, 163, 163, 166, 176, 184, 184, 224, 224, 227, 232, 237, 271, 271, 311, 319, 334, 334, 337, 338, 353, 355, 355, 372, 397, 437, 447, 452, 452, 462, 468, 480, 498, 516, 520, 520, 542, 572, 584, 584, 634, 640, 657, 657, 657, 700, 744, 748, 754, 762], "ζ = 1/3*": [124, 124, 127, 143, 145, 145, 151, 151, 178, 179, 192, 192, 235, 235, 237, 250, 264, 264, 286, 286, 316, 326, 326, 329, 364, 364, 383, 383, 408, 414, 441, 441, 461, 478, 478, 478, 486, 486, 494, 498, 593, 593, 609, 609, 642, 642, 643, 649, 672, 672, 735, 735, 747, 760], "ζ = 1/2": [97, 120, 138, 139, 139, 154, 163, 168, 172, 176, 185, 195, 220, 231, 242, 249, 260, 268, 293, 301, 303, 308, 336, 344, 347, 361, 372, 398, 412, 415, 437, 458, 464, 466, 476, 482, 484, 487, 495, 508, 585, 593, 612, 612, 630, 632, 634, 654, 679, 683, 724, 743, 750, 758]}, "(0, 0, ζ)": {"ζ = 0": [0, 0, 0, 142, 142, 163, 163, 163, 179, 184, 224, 224, 224, 231, 232, 232, 271, 271, 311, 311, 334, 334, 337, 337, 340, 355, 355, 372, 397, 437, 447, 447, 452, 452, 480, 498, 498, 504, 516, 520, 520, 542, 584, 584, 640, 640, 657, 657, 700, 700, 744, 744, 748, 762], "ζ = 1/4*": [41, 41, 59, 116, 116, 157, 168, 177, 185, 185, 223, 223, 234, 234, 236, 236, 264, 264, 313, 313, 326, 326, 341, 346, 346, 355, 355, 362, 408, 433, 448, 448, 452, 452, 483, 498, 501, 501, 517, 517, 524, 540, 589, 589, 624, 624, 671, 671, 696, 696, 745, 746, 753, 764], "ζ = 1/2": [80, 80, 80, 80, 113, 113, 172, 172, 209, 209, 209, 209, 243, 243, 248, 248, 248, 248, 318, 318, 318, 318, 348, 348, 352, 352, 352, 352, 423, 423, 450, 450, 450, 450, 489, 489, 509, 509, 509, 509, 534, 534, 604, 604, 604, 604, 686, 686, 686, 686, 746, 746, 761, 761]}}, "density_of_states": {"bin_width_cm-1": 40, "percent_of_modes": [0, 1, 4, 7, 9, 6, 6, 6, 8, 5, 4, 10, 8, 0, 5, 6, 7, 1, 7, 1]}, "mean_frequency_cm-1": 399, "mean_frequency_by_element_cm-1": {"Ni": 247, "Sn": 200, "Te": 263, "O": 480}, "debye_temperature_of_the_mean_frequency_K": 765, "widest_gap_cm-1": 24, "branch_groups": [{"branches": 50, "range_cm-1": [0, 700], "kinetic_energy_percent": {"O": 64, "Ni": 12, "Sn": 12, "Te": 12}}, {"branches": 4, "range_cm-1": [724, 763], "kinetic_energy_percent": {"O": 96}}], "zero_point_energy_meV_per_atom": 74.2, "vibrational_free_energy_meV_per_atom": {"50 K": 74, "100 K": 73, "200 K": 66, "298 K": 53, "600 K": -22, "1000 K": -177}, "vibrational_entropy_J_per_K_mol_atoms": {"50 K": 0.6, "100 K": 3.1, "200 K": 9.9, "298 K": 16.2, "600 K": 30.8, "1000 K": 42.8}, "isochoric_heat_capacity_J_per_K_mol_atoms": {"50 K": 1.7, "100 K": 6.1, "200 K": 13.7, "298 K": 18.1, "600 K": 22.8, "1000 K": 24.1}, "isochoric_specific_heat_at_298_K_J_per_g_K": 0.407, "mean_on_site_force_constant_N_per_m": {"Ni": 249, "Sn": 343, "Te": 724, "O": 244}, "rms_displacement_along_one_axis_at_298_K_Å": {"Ni": 0.062, "Sn": 0.053, "Te": 0.048, "O": 0.069}, "rms_displacement_along_one_axis_at_0_K_Å": {"Ni": 0.037, "Sn": 0.029, "Te": 0.027, "O": 0.052}, "rms_displacement_by_axis_at_298_K_Å": {"Ni": {"c": 0.072, "perpendicular to c": 0.056}, "Sn": {"c": 0.052, "perpendicular to c": 0.053}, "Te": {"c": 0.051, "perpendicular to c": 0.047}, "O": {"c": 0.073, "perpendicular to c": 0.067}}}, "structure": {"cell": {"a": 5.073, "c": 8.894}, "sites": [["Ni", "2c", "1/3", "2/3", 0.25], ["Sn", "2b", 0, 0, 0], ["Te", "2d", "2/3", "1/3", 0.25], ["O", "12i", 0.0173, 0.3512, 0.6296]], "relaxed_in": "r²SCAN+U (U = 2.4 eV on Ni)", "starting_structure": "a calculated one from the Alexandria database"}, "ground_state": {"method": "r²SCAN+U", "program": "dft", "energy_above_hull_meV_per_atom": 40, "magnetic_order": "antiferromagnetic"}, "notes_on_the_results": {"notes": ["The optical frequencies at Γ are without the shift of the longitudinal modes, which takes none above the highest.", "The zone's boundary is listed only where a wave doubles the cell. The softest mode there has 32% of its kinetic energy on Te, 29% on Sn, 23% on O and 16% on Ni, and moves the atoms mostly perpendicular to c.", "The forces are those of its calculated antiferromagnetic order at 0 K.", "The remaining notes are on the crystal's structure and ground state.", "The crystal lies 40 meV per atom above another structure of this formula, one built by analogy with a form of NiPtTeO₆, in space group P4_2nm."]}, "run_times": {"this_property": ["r²SCAN+U single point (18 atoms, 144 k-points, spin-polarised): 38 s on 4 vCPUs (AMD EPYC).", "r²SCAN+U single point, 47 runs (spin-polarised): from 17 s (18 atoms, 144 k-points) to 84 s (36 atoms, 72 k-points) on 16 vCPUs (AMD EPYC), summing to 45 min.", "PBEsol+U single point, 2 runs (18 atoms, spin-polarised): 12 s (48 k-points) and 39 s (320 k-points) on 4 vCPUs (AMD EPYC).", "PBEsol+U single point (18 atoms, 384 k-points, spin-polarised): 15 s on 16 vCPUs (AMD EPYC).", "PBEsol+U relaxation (18 atoms, 48 k-points, spin-polarised, 5 steps): 21 s on 4 vCPUs (AMD EPYC).", "PBEsol+U relaxation (18 atoms, 144 k-points, spin-polarised, 2 steps): 13 s on 16 vCPUs (AMD EPYC).", "PBEsol+U single point with band energies, 2 runs (18 atoms, 320 k-points, spin-polarised): 13 s (bands at 15 k-points) and 24 s (bands at 72 k-points) on 16 vCPUs (AMD EPYC).", "PBEsol+U DFPT permittivity and Born charges with their ground state (18 atoms, 144 k-points, further k-points of its own for the field's response, spin-polarised): 1.7 min on 16 vCPUs (AMD EPYC).", "phonopy, phonon spectrum and thermal properties from given force constants (18 atoms): 6 s on 4 vCPUs (AMD EPYC).", "phonopy, phonon density of states from given force constants (18 atoms): 3 s on 4 vCPUs (AMD EPYC).", "phonopy, phonon dispersion from given force constants (18 atoms): 2 s on 4 vCPUs (AMD EPYC).", "Together these used 13 vCPU-hours."]}}